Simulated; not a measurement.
{"formula": "Rh5Zn4Ge", "space_group": "P4/mmm", "property": "optical response and colour of a metal", "method": {"name": "r²SCAN", "program": "dft", "known_error": "In our tests on 21 metals, its reflectance near 633 nm missed the measured one by 4 percentage points in the median, but by 19 to 28 in copper, TiN and AuAl₂, and in an earlier test by 38 in VN."}, "notes": ["The spectrum is that of independent particles, without local fields or spin–orbit coupling. The free electrons' damping isn't calculated, but taken as 0.1 eV. The transitions between bands are smeared by 0.1 eV, and their lifetimes, which would smooth peaks and dips, are left out.", "A reflectance is a flat surface's at normal incidence, and the colour is that of its mirror reflection in daylight. They and ε are means over polarisations. The film is free-standing and has that mean ε, and the sunlight is AM1.5G. The sphere is far smaller than the wavelength, and a value for a range is a mean over photon energy.", "The lowest plasmon is taken as the first energy at which ε₁ rises through zero with an ε₂ under 2, or under 5 if that zero is sharp. The strongest peak of energy loss can lie far higher. Over 8 eV ε₁ often grazes zero, so the plasmon can be many eV wide, and another zero could have counted. Its energy hasn't been tested against measurement."], "structure": {"cell": {"a": 2.996, "c": 14.916}, "sites": [["Rh", "1a", 0, 0, 0], ["Rh", "2g", 0, 0, 0.199], ["Rh", "2g", 0, 0, 0.4042], ["Zn", "2h", 0.5, 0.5, 0.0991], ["Zn", "2h", 0.5, 0.5, 0.2947], ["Ge", "1d", 0.5, 0.5, 0.5]], "relaxed_in": "r²SCAN", "starting_structure": "a calculated one from the Alexandria database"}, "values": {"unscreened_plasma_energy_of_free_electrons_eV": 5.21, "least_unscreened_plasma_energy_over_polarisations_eV": 3.83, "polarisation_of_plasmon_and_onset": "across c", "lowest_plasmon_eV": 19.3, "interband_onset_eV": null, "reflectance_percent": {"450 nm": 49, "550 nm": 50, "633 nm": 53, "650 nm": 53}, "permittivity_at_633_nm": {"ε1": -1.8, "ε2": 17}, "interband_ε2": {"0.5 eV": 65, "0.75 eV": 36, "1 eV": 20, "1.25 eV": 16, "1.5 eV": 17, "2 eV": 16, "3 eV": 12, "5 eV": 5.2}, "plasmonic_quality_−ε1/ε2_at_633_nm": 0.11, "colour_CIELAB": {"L*": 76, "a*": 1, "b*": 1, "C*": 2}, "sunlight_absorbed_by_an_opaque_piece_percent": 40, "daylight_through_a_10_nm_film_percent": 29, "width_of_hyperbolic_range_eV": 0.0, "absorption_of_a_small_sphere_in_water_um2_per_um3": {"400 to 700 nm": 18, "700 to 1350 nm": 6.9}, "mean_interband_ε2_from_800_to_2500_nm": 27}, "ground_state": {"method": "r²SCAN", "program": "dft", "energy_above_hull_meV_per_atom": 60, "magnetic_order": "none"}, "notes_on_the_results": {"notes": ["The free electrons' plasma energy is 5.21 eV (5.8 across c and 3.8 along c). The plasmon is given for light polarised across c, where the crystal conducts best. That polarisation's ε₁ first rises through zero at 2.31 eV, but with an ε₂ of 16 that is too damped to count as a plasmon. The lowest zero that is sharp, or has little loss, is the plasmon at 19.30 eV.", "Up to 8 eV, the mean ε₂ of the transitions between bands has a local peak of 8.2 at 5.8 eV. For light polarised across c, the ε₂ of the transitions between bands is already over 1 at 0.3 eV, the lowest energy that is looked at, so no onset is given. A clear window, in which it stays under 1 just above the plasmon, is looked for only where the plasmon lies under 5 eV.", "Between 0.5 and 5 eV, a small sphere of it in water absorbs with its most prominent peak at 4.33 eV, where its cross-section for each volume is 58 μm² per μm³ and ε is −0.09 + 5.9i. The sphere's plasmon needs ε₁ near −3.5 and a small ε₂.", "From 6.25 eV to 7.46 eV, ε₁ is negative for one polarisation and positive for another, and that is the widest of several such stretches. But to count as hyperbolic it has to be larger in size than ε₂ in both, and no such range is 0.05 eV wide. Within that stretch it comes nearest at 6.78 eV, where ε is 1.1 + 6.7i across c and −1.0 + 6.1i along c."]}, "run_times": {"this_property": ["r²SCAN single point with independent-particle optics (10 atoms, 400 k-points, 143 bands, k·p interpolation between the k-points): 1.9 min on 4 vCPUs (AMD EPYC)."]}}